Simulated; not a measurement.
{"formula": "SrFe2OS2", "space_group": "Pmmn", "property": "Raman spectrum", "method": {"name": "harmonic modes at Γ, from force constants by displacements in r²SCAN", "program": "The DFT code, with our own scripts for the modes and their symmetries", "known_error": "In our tests on 11 magnets with a gap, ten of them with a U, half of 62 measured Raman lines were met within 1.2%, and nine in ten within 3.8%."}, "notes": ["Only a few kinds of bond are examined in naming a mode's motion, so it may also stretch others.", "The magnetic order has less symmetry than the atoms, and the modes are averaged over its domains, so any splitting that it causes is left out.", "Scattering by magnons is left out.", "The remaining notes are on the crystal's structure and ground state.", "r²SCAN can choose the wrong magnetic order, or give one to a crystal that really has none."], "caution": "The crystal's structure or ground state is in some doubt; see the notes after the results.", "values": {"lines_allowed_by_symmetry": 18, "strongest_line_cm-1": null, "strongest_line_percent_of_area": null, "strongest_line_efficiency_1e-9_per_cm_per_sr": null, "total_efficiency_1e-9_per_cm_per_sr": null, "lines": [{"frequency_cm-1": 84, "symmetry": "Ag", "kinetic_energy_and_motion": "Sr 77%"}, {"frequency_cm-1": 99, "symmetry": "B2g", "kinetic_energy_and_motion": "Sr 90%"}, {"frequency_cm-1": 100, "symmetry": "B3g", "kinetic_energy_and_motion": "Fe 64%, S 23%; shifts Fe₂O groups"}, {"frequency_cm-1": 123, "symmetry": "B3g", "kinetic_energy_and_motion": "Sr 91%"}, {"frequency_cm-1": 142, "symmetry": "Ag", "kinetic_energy_and_motion": "Fe 69%, S 30%"}, {"frequency_cm-1": 144, "symmetry": "B2g", "kinetic_energy_and_motion": "Fe 58%, S 35%; shifts Fe₂O groups"}, {"frequency_cm-1": 155, "symmetry": "B1g", "kinetic_energy_and_motion": "Fe 65%, S 35%; turns Fe₂O groups"}, {"frequency_cm-1": 175, "symmetry": "B3g", "kinetic_energy_and_motion": "Fe 71%, S 24%; turns Fe₂O groups"}, {"frequency_cm-1": 204, "symmetry": "Ag", "kinetic_energy_and_motion": "Fe 51%, Sr 21%, O 18%; bends Fe₂O groups"}, {"frequency_cm-1": 212, "symmetry": "B3g", "kinetic_energy_and_motion": "S 65%, Fe 35%; stretches Fe–S"}, {"frequency_cm-1": 234, "symmetry": "Ag", "kinetic_energy_and_motion": "S 75%, Fe 24%; stretches Fe–S"}, {"frequency_cm-1": 291, "symmetry": "B1g", "kinetic_energy_and_motion": "S 65%, Fe 35%; stretches Fe–S"}, {"frequency_cm-1": 293, "symmetry": "B2g", "kinetic_energy_and_motion": "S 46%, Fe 38%, O 15%; stretches Fe–S"}, {"frequency_cm-1": 301, "symmetry": "B2g", "kinetic_energy_and_motion": "O 75%, S 19%; turns Fe₂O groups"}, {"frequency_cm-1": 321, "symmetry": "B3g", "kinetic_energy_and_motion": "S 87%; stretches Fe–S"}, {"frequency_cm-1": 332, "symmetry": "Ag", "kinetic_energy_and_motion": "S 83%, Fe 16%; stretches Fe–S"}, {"frequency_cm-1": 429, "symmetry": "Ag", "kinetic_energy_and_motion": "O 73%, Fe 26%; stretches Fe–O symmetrically"}, {"frequency_cm-1": 644, "symmetry": "B3g", "kinetic_energy_and_motion": "O 88%; stretches Fe–O antisymmetrically"}], "optical_modes_by_where_symmetry_allows_them": {"Raman": "6Ag + 2B1g + 4B2g + 6B3g", "infrared": "5B1u + 5B2u + 3B3u", "neither Raman nor infrared": "2Au"}}, "structure": {"origin_choice": 2, "cell": {"a": 3.857, "b": 9.212, "c": 6.323}, "sites": [["Sr", "2a", 0.25, 0.25, 0.0017], ["Fe", "4e", 0.25, 0.5704, 0.3847], ["O", "2b", 0.25, 0.75, 0.2462], ["S", "4e", 0.25, 0.5481, 0.7469]], "relaxed_in": "r²SCAN", "starting_structure": "a calculated one from the Materials Project"}, "ground_state": {"method": "r²SCAN", "program": "dft", "energy_above_hull_meV_per_atom": 0, "magnetic_order": "antiferromagnetic"}, "notes_on_the_results": {"notes": ["The lines' areas aren't calculated. The DFT code gives a magnet's only in a GGA, and in PBEsol without a U this one has no gap, or almost none.", "A separate calculation of its harmonic spectrum, by frozen waves, found no imaginary mode at its own wavevectors.", "The remaining notes are on the crystal's structure and ground state.", "In its magnetic order, a distortion strains the crystal by up to 1.0% and shifts atoms by up to 0.05 Å, which is averaged out in the structure that is given.", "Without a U, the gap in r²SCAN of a compound with moments on an open d shell can be several times too narrow."]}, "run_times": {"this_property": ["r²SCAN finite-difference Γ-point phonons with their ground state (24 atoms, 90 k-points, spin-polarised): 24 min on 16 vCPUs (AMD EPYC).", "PBEsol single point (24 atoms, 24 k-points, spin-polarised): 27 s on 4 vCPUs (Intel Xeon).", "Together these used 6.4 vCPU-hours."]}}